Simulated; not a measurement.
{"formula": "Cu4Au5Zn", "space_group": "P4/mmm", "property": "optical response and colour of a metal", "method": {"name": "r²SCAN", "program": "dft", "known_error": "In our tests on 21 metals, its reflectance near 633 nm missed the measured one by 4 percentage points in the median, but by 19 to 28 in copper, TiN and AuAl₂, and in an earlier test by 38 in VN."}, "notes": ["The spectrum is that of independent particles, without local fields or spin–orbit coupling. The free electrons' damping isn't calculated, but taken as 0.1 eV. The transitions between bands are smeared by 0.1 eV, and their lifetimes, which would smooth peaks and dips, are left out.", "A reflectance is a flat surface's at normal incidence, and the colour is that of its mirror reflection in daylight. They and ε are means over polarisations. The film is free-standing and has that mean ε, and the sunlight is AM1.5G. The sphere is far smaller than the wavelength, and a value for a range is a mean over photon energy.", "r²SCAN puts the filled d bands of Cu and Au too high, so any transitions from them begin too low, in a true metal by some tenths of an eV.", "The lowest plasmon is taken as the first energy at which ε₁ rises through zero with an ε₂ under 2, or under 5 if that zero is sharp."], "structure": {"cell": {"a": 2.942, "c": 17.019}, "sites": [["Cu", "2g", 0, 0, 0.0988], ["Cu", "2g", 0, 0, 0.296], ["Au", "1c", 0.5, 0.5, 0], ["Au", "2h", 0.5, 0.5, 0.1976], ["Au", "2h", 0.5, 0.5, 0.3966], ["Zn", "1b", 0, 0, 0.5]], "relaxed_in": "r²SCAN", "starting_structure": "a calculated one from the Alexandria database"}, "values": {"unscreened_plasma_energy_of_free_electrons_eV": 8.33, "least_unscreened_plasma_energy_over_polarisations_eV": 7.94, "polarisation_of_plasmon_and_onset": "none, as they are those of the mean ε", "lowest_plasmon_eV": null, "interband_onset_eV": null, "reflectance_percent": {"450 nm": 51, "550 nm": 69, "633 nm": 82, "650 nm": 84}, "permittivity_at_633_nm": {"ε1": -13, "ε2": 5.3}, "interband_ε2": {"0.5 eV": 49, "0.75 eV": 19, "1 eV": 6.9, "1.25 eV": 3.4, "1.5 eV": 1.9, "2 eV": 4.6, "3 eV": 7.3, "5 eV": 4.7}, "plasmonic_quality_−ε1/ε2_at_633_nm": 2.4, "colour_CIELAB": {"L*": 87, "a*": 3, "b*": 16, "C*": 17}, "sunlight_absorbed_by_an_opaque_piece_percent": 18, "daylight_through_a_10_nm_film_percent": 47, "width_of_hyperbolic_range_eV": 0.0, "absorption_of_a_small_sphere_in_water_um2_per_um3": {"400 to 700 nm": 29, "700 to 1350 nm": 0.9}, "mean_interband_ε2_from_800_to_2500_nm": 12}, "ground_state": {"method": "r²SCAN", "program": "dft", "energy_above_hull_meV_per_atom": 7, "magnetic_order": "none"}, "notes_on_the_results": {"notes": ["The free electrons' plasma energy is 8.33 eV (8.5 across c and 7.9 along c). The mean ε₁ first rises through zero at 5.73 eV, but with an ε₂ of 4.4 that is too damped to count as a plasmon. With such a loss a zero counts only if its width is under a fifth of its energy, and this one's width is more than that energy. The mean ε has no plasmon up to 22 eV.", "Up to 8 eV, the mean ε₂ of the transitions between bands has a local peak of 7.4 at 3.1 eV. It is already over 1 at 0.3 eV, the lowest energy that is looked at, so no onset is given.", "At 633 nm, depending on the polarisation, it reflects 83% across c and 79% along c, a contrast of 4 points.", "The absorption of a small sphere of it in water has no strong, clear peak between 0.5 and 5 eV, but rises to 81 μm² per μm³ by 5 eV. The sphere's plasmon needs ε₁ near −3.5 and a small ε₂.", "From 7.39 eV to 7.62 eV, ε₁ is negative for one polarisation and positive for another, and that is the widest of several such stretches. But to count as hyperbolic it has to be larger in size than ε₂ in both, and no such range is 0.05 eV wide. Within that stretch it comes nearest at 7.57 eV, where ε is −0.03 + 3.4i across c and 0.03 + 3.4i along c."]}, "run_times": {"this_property": ["r²SCAN single point with independent-particle optics (10 atoms, 484 k-points, 242-point k-mesh for the optics, 142 bands, k·p interpolation between the k-points): 2.2 min on 4 vCPUs (AMD EPYC)."]}}